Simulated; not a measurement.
{"formula": "YCrTeO6", "space_group": "P-31c", "property": "vacancy", "of": {"defect": "Cr vacancy", "charge": 0}, "method": {"name": "r²SCAN+U (U = 1 eV on Cr) supercell, relaxed in a fixed cell", "program": "dft", "known_error": ""}, "notes": ["It is in an antiferromagnetic supercell of 72 atoms that repeats every 10.2 Å.", "With a U, the energy of elemental Cr has a shift that is fitted to measured formation enthalpies.", "In the compound the chemical potential of Cr is at most its element's, and wherever it is lower, the vacancy costs less by as much.", "Only the neutral defect was calculated, though in a crystal with a gap a charged one may cost less.", "The values leave out spin–orbit coupling.", "The remaining notes are on the crystal's structure and ground state.", "In our tests on oxides, the gap in r²SCAN with a U missed measured ones by 0.5 eV on average, and was about as often too wide as too narrow.", "r²SCAN+U can choose the wrong magnetic order, or give one to a crystal that really has none."], "caution": "The crystal's structure or ground state is in some doubt; see the notes after the results.", "structure": {"cell": {"a": 5.121, "c": 9.728}, "sites": [["Y", "2b", 0, 0, 0], ["Cr", "2c", "1/3", "2/3", 0.25], ["Te", "2d", "2/3", "1/3", 0.25], ["O", "12i", 0.009, 0.3655, 0.6403]], "relaxed_in": "r²SCAN+U (U = 1 eV on Cr)", "starting_structure": "a calculated one from the Materials Project"}, "values": {"formation_energy_with_its_atom_put_in_its_element_eV": 8.92, "element_as": "Cr's fitted energy", "change_of_net_moment_muB": 2.0}, "ground_state": {"method": "r²SCAN+U", "program": "dft", "energy_above_hull_meV_per_atom": 0, "magnetic_order": "antiferromagnetic"}, "notes_on_the_results": {"notes": ["Relaxing moves the nearest atoms: 6 O by 0.17 Å outwards.", "The crystal's gap in r²SCAN+U is 3.23 eV, and the vacancy leaves 3.0 empty states in it, about 0.4 eV above the valence band, and 3.0 empty states in it, about 2.0 eV above the valence band, and 8.0 empty states in it, about 2.7 eV above the valence band (from 2.4 to 2.9 eV in this cell).", "If Cr's charge in the crystal is +3, as was assumed, its vacancy leaves three holes. A U can hold them on single atoms, so relaxations were started with them on chosen atoms, and with none chosen. In the lowest, they go mainly to 3 Cr at 5.1 Å from the empty site. The moment within those atoms' spheres is 1.7 μB, against 2.4 in the crystal. Every start ended in that state. No start put a lone hole on a single anion. Other placements may be lower.", "A learned potential (PET-OMat) gave DFT its first guess. It also pushed the atoms around this vacancy to look for other minima, and the lowest that it reached in that way led DFT to the same energy as another starting structure. Three further starting structures for DFT had a new bond between two of the vacancy's anions, or one anion moved into the empty site. Those gave no clearly lower form. Also relaxed: the same site from a starting structure with bonded anions, 1.08 eV higher (its largest move is O's 0.74 Å and its shortest new contact is O–O at 1.47 Å); the same site from a starting structure with an anion in the empty site, 1.68 eV higher (its largest move is O's 1.50 Å and its shortest new contact is O–O at 1.31 Å); the same site from a starting structure with bonded anions, 2.26 eV higher (its largest move is O's 0.95 Å and its shortest new contact is O–O at 1.57 Å).", "The remaining notes are on the crystal's structure and ground state.", "Learned potentials relaxed some other structures of this formula and put them higher, and DFT didn't calculate them, so one may still be lower."]}, "run_times": {"this_property": ["The learned potential PET-OMat, relaxations of a supercell with a vacancy (71 atoms, 1 defect position): 67 s on 16 vCPUs (AMD EPYC).", "r²SCAN+U relaxation in a fixed cell, 11 runs (9 k-points, spin-polarised): from 54 s (72 atoms, 6 steps) to 6.0 min (71 atoms, 16 steps) on 16 vCPUs (AMD EPYC), summing to 31 min.", "r²SCAN+U single point, 3 runs (spin-polarised): from 16 s (36 atoms, 18 k-points) to 68 s (71 atoms, 3×3×3 k-mesh) on 16 vCPUs (AMD EPYC), summing to 1.8 min.", "Together these used 9.0 vCPU-hours.", "Its runs, timed or not, include those on the perfect crystal, but not any shared ones behind its element's energy."]}}